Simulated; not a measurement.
{"formula": "C4H11B10ClNO3Re", "space_group": "P1", "property": "orbital make-up of the electronic states", "method": {"name": "r²SCAN+rVV10, with Löwdin's projections of the states", "program": "our DFT code", "known_error": "In our tests on 61 crystals, our DFT code and VASP agreed within 0.05 eV on a centre and 1 point on a share nine times in ten, but another choice of orbitals often changes a share by 10 to 60% of itself, and typically moves a centre by 0.1 eV, or by 0.3 for an early metal's d and 0.7 for a metal's p."}, "notes": ["Our DFT code projects the states on free atoms' orbitals, made orthogonal by Löwdin's method, and our own script averages over energy, so counts and shares are approximate.", "A shell's centre is the mean energy of the middle 80% of its filled states, over all its element's atoms, and its marks are the means around their 10% and 90% points. Its count includes its share of the bonds, so a formally empty shell has one too.", "What a shell has below the lowest energy that is counted, as in the 2s bands of N, O and F, is left out, so its count can be short.", "Energies are from the valence-band top, and states are counted down to −12 eV. A shell may have gaps between its marks, so its centre is a mean and needn't be a level. Weight in a distant band can pull a mark far out, and the centre too.", "The shares of the highest filled and the lowest empty state are means over any states that are degenerate with them. Those within 0.3 eV can differ, since a flatter band nearby can outweigh that state.", "The rest of the states lies in shells that aren't named, such as most elements' outer s, or in no orbital, as between the atoms. Most metals' empty p shells aren't projected on, so their neighbours' counts and shares take in part of that weight.", "These states are calculated without spin–orbit coupling, which would split Re 5d.", "The remaining notes are on the crystal's structure and ground state.", "In a crystal of molecules, the gap in r²SCAN+rVV10 was typically 35 to 45% narrower than by G₀W₀ in our tests."], "values": {"filled_shells": {"N 2p": {"electrons_per_atom": 2.7, "centre_eV": -6.93, "lower_mark_eV": -8.0, "upper_mark_eV": -1.5}, "H 1s": {"electrons_per_atom": 0.9, "centre_eV": -3.28, "lower_mark_eV": -7.2, "upper_mark_eV": -1.2}, "Re 5d": {"electrons_per_atom": 5.4, "centre_eV": -2.91, "lower_mark_eV": -7.9, "upper_mark_eV": -0.4}, "B 2p": {"electrons_per_atom": 2.2, "centre_eV": -3.31, "lower_mark_eV": -8.3, "upper_mark_eV": -0.7}, "C 2p": {"electrons_per_atom": 2.7, "centre_eV": -5.18, "lower_mark_eV": -8.1, "upper_mark_eV": -1.6}, "O 2p": {"electrons_per_atom": 4.2, "centre_eV": -6.1, "lower_mark_eV": -8.5, "upper_mark_eV": -1.9}, "Cl 3p": {"electrons_per_atom": 5.3, "centre_eV": -1.89, "lower_mark_eV": -4.6, "upper_mark_eV": -0.2}}, "shares_within_0.3_eV_of_the_valence_band_top_percent": {"B 2p": 35, "Cl 3p": 25, "Re 5d": 11, "O 2p": 10, "C 2p": 6, "N 2p": 5, "H 1s": 4, "the rest": 4}, "shares_within_0.3_eV_of_the_conduction_band_bottom_percent": {"N 2p": 37, "O 2p": 29, "C 2p": 12, "Re 5d": 11, "B 2p": 6, "H 1s": 1, "the rest": 3}, "shares_of_the_highest_filled_state_percent": {"B 2p": 40, "O 2p": 13, "Cl 3p": 12, "Re 5d": 12, "C 2p": 8, "N 2p": 7, "H 1s": 5, "the rest": 3}, "shares_of_the_lowest_empty_state_percent": {"N 2p": 37, "O 2p": 30, "C 2p": 14, "Re 5d": 10, "B 2p": 5, "H 1s": 1, "the rest": 3}}, "structure": {"cell": {"a": 7.066, "b": 7.111, "c": 14.266, "alpha": 86.63, "beta": 86.98, "gamma": 67.46}, "sites": [["N", "1a", 0.0014, -0.0057, 0.0026], ["N", "1a", 0.4132, 0.7526, 0.5365], ["H", "1a", 0.0035, 0.6738, 0.7171], ["H", "1a", 0.0386, 0.9885, 0.6525], ["H", "1a", 0.151, 0.8545, 0.8436], ["H", "1a", 0.1344, 0.0816, 0.2658], ["H", "1a", 0.1957, 0.3467, 0.5977], ["H", "1a", 0.266, 0.5034, 0.9117], ["H", "1a", 0.2608, 0.6948, 0.3224], ["H", "1a", 0.3184, 0.8146, 0.1387], ["H", "1a", 0.3717, 0.2724, 0.3064], ["H", "1a", 0.456, 0.9432, 0.7119], ["H", "1a", 0.4536, 0.3553, 0.7477], ["H", "1a", 0.5656, 0.4197, 0.2255], ["H", "1a", 0.5636, 0.1028, 0.1472], ["H", "1a", 0.6105, 0.4704, 0.4212], ["H", "1a", 0.6208, 0.5417, 0.8157], ["H", "1a", 0.7582, 0.1206, 0.3495], ["H", "1a", 0.764, 0.6864, 0.1044], ["H", "1a", 0.7673, 0.1398, 0.7926], ["H", "1a", 0.7635, 0.4166, 0.6474], ["H", "1a", 0.8673, 0.6746, 0.8952], ["H", "1a", 0.9846, 0.8272, 0.2334], ["H", "1a", 0.9659, 0.4205, 0.2835], ["Re", "1a", 0.4371, 0.9153, 0.4382], ["Re", "1a", 0.9769, 0.2365, 0.9467], ["B", "1a", 0.0331, 0.5094, 0.7516], ["B", "1a", 0.0641, 0.1021, 0.7033], ["B", "1a", 0.1298, 0.0253, 0.8224], ["B", "1a", 0.1554, 0.3009, 0.6752], ["B", "1a", 0.179, 0.4223, 0.8703], ["B", "1a", 0.2965, 0.145, 0.8579], ["B", "1a", 0.3066, 0.0764, 0.7409], ["B", "1a", 0.3082, 0.3128, 0.7646], ["B", "1a", 0.3104, 0.9929, 0.2814], ["B", "1a", 0.4353, 0.8025, 0.1974], ["B", "1a", 0.5706, 0.984, 0.2102], ["B", "1a", 0.584, 0.5688, 0.2485], ["B", "1a", 0.6109, 0.6062, 0.3688], ["B", "1a", 0.676, 0.0108, 0.3304], ["B", "1a", 0.6988, 0.7197, 0.1827], ["B", "1a", 0.7789, 0.7428, 0.3747], ["B", "1a", 0.8006, 0.4481, 0.8148], ["B", "1a", 0.8166, 0.5724, 0.2845], ["B", "1a", 0.8286, 0.8096, 0.258], ["B", "1a", 0.898, 0.3548, 0.7011], ["C", "1a", 0.0949, 0.3124, 0.0524], ["C", "1a", 0.1485, 0.1056, 0.4591], ["C", "1a", 0.3913, 0.7385, 0.3093], ["C", "1a", 0.4449, 0.1076, 0.3096], ["C", "1a", 0.5427, 0.0664, 0.5174], ["C", "1a", 0.6955, 0.3805, 0.9999], ["C", "1a", 0.8916, 0.1939, 0.7913], ["C", "1a", 0.9429, 0.5255, 0.8663], ["O", "1a", 0.0214, 0.8345, 0.033], ["O", "1a", 0.1717, 0.3567, 0.1106], ["O", "1a", 0.3945, 0.646, 0.5967], ["O", "1a", 0.5331, 0.4636, 0.0283], ["O", "1a", 0.6177, 0.147, 0.5604], ["O", "1a", 0.981, 0.2088, 0.469], ["Cl", "1a", 0.5214, 0.0085, 0.9289], ["Cl", "1a", 0.9803, 0.6786, 0.4605]], "relaxed_in": "r²SCAN+rVV10", "starting_structure": "a measured one from the Crystallography Open Database"}, "ground_state": {"method": "r²SCAN+rVV10", "program": "our DFT code", "energy_above_hull_meV_per_atom": 498, "magnetic_order": "none"}, "run_times": {"this_property": ["Our DFT code, r²SCAN+rVV10 single point with density of states (62 atoms, 48 k-points, 324-point k-mesh for the density of states): 11 min on 16 vCPUs (Intel Xeon)."]}}